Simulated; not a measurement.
{"formula": "BaAuScTe3", "space_group": "P2_1/m", "property": "spin–orbit splittings at the band edges", "method": {"name": "r²SCAN with spin–orbit coupling", "program": "dft", "known_error": "In our tests on 11 semiconductors with no atom heavier than tellurium, r²SCAN's split-off energies were typically 5% under the measured ones (in Carrier and Wei, arXiv:cond-mat/0403409), while its gaps are usually too narrow, and its spin splittings have had only one test against measurement (Sakano et al., arXiv:1205.3005)."}, "notes": ["The bands, and so the gap, were made self-consistent with spin–orbit coupling, with no atom moved.", "The crystal has an inversion, which with time reversal keeps every level twofold, so no band's spins are split.", "Coordinates of k are in the reciprocal axes of the conventional cell.", "The remaining notes are on the crystal's structure and ground state.", "The ground state's two gaps alone don't show whether spin–orbit coupling has inverted the bands.", "Without spin–orbit coupling, a narrow gap in r²SCAN+rVV10 of a compound of Sb, Te, Hg or Tl can be too wide as well as too narrow.", "With spin–orbit coupling a gap in r²SCAN+rVV10 is usually too narrow, unless the bands are inverted, so it needn't be nearer the real one than the gap without."], "caution": "Some of these results are doubtful; see the notes after them.", "structure": {"cell": {"a": 8.697, "b": 4.363, "c": 10.063, "beta": 105.86}, "sites": [["Ba", "2e", 0.2103, 0.25, 0.267], ["Au", "2e", 0.0779, 0.25, 0.5899], ["Sc", "2e", 0.6809, 0.25, 0.1584], ["Te", "2e", 0.1013, 0.25, 0.8709], ["Te", "2e", 0.5528, 0.25, 0.8548], ["Te", "2e", 0.7305, 0.25, 0.4548]], "relaxed_in": "r²SCAN+rVV10", "starting_structure": "a calculated one from the Alexandria database"}, "values": {"r²SCAN_gap_without_the_coupling_eV": 0.33, "r²SCAN_gap_with_the_coupling_eV": 0.22, "valence_top_at": "Γ", "conduction_bottom_at": "zone-boundary point k = (0, 0, 0.5)", "valence_spin_splitting_meV": 0, "valence_spin_splitting_coefficient_α_eV_Å": 0, "conduction_spin_splitting_meV": 0, "conduction_spin_splitting_coefficient_α_eV_Å": 0}, "ground_state": {"method": "r²SCAN+rVV10", "program": "dft", "energy_above_hull_meV_per_atom": 18, "magnetic_order": "none"}, "notes_on_the_results": {"notes": ["In so narrow a gap the coupling may have inverted the bands, which this calculation doesn't check.", "Without the coupling, neither edge is a threefold level that lies clear of the other bands, so no split-off energy is given."]}, "run_times": {"this_property": ["r²SCAN single point, 2 runs (12 atoms): 10 s (30 k-points) and 22 s (120 k-points) on 4 vCPUs (AMD EPYC).", "r²SCAN single point with band energies (12 atoms, 60 k-points, bands at 113 k-points): 21 s on 16 vCPUs (AMD EPYC).", "r²SCAN single point with band energies, 2 runs (12 atoms, 60 k-points): 18 s (bands at 11 k-points) and 25 s (bands at 21 k-points) on 4 vCPUs (AMD EPYC).", "r²SCAN+SOC single point with band energies (12 atoms, 36 k-points, with a search for the band edges over many further k-points): 19 s on 16 vCPUs (AMD EPYC).", "Together these used 16 vCPU-minutes."]}}